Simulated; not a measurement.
{"formula": "Sr3Mn2AlO9", "space_group": "P-3m1", "property": "relaxed structure and formation energy", "method": {"name": "r²SCAN+U (U = 1.7 eV on Mn)", "program": "dft", "known_error": "On oxides and halides with a U in our tests, it missed measured formation enthalpies by 0.03 eV per atom and volumes by 1% on average. Its competing phases and elements may have used any of our builds. Put on one zero, their energies agreed within 0.13 meV per atom in nine of ten, but about one magnetic run in fifty ended in another state."}, "notes": ["A learned potential took the relaxation's first steps, and DFT finished it. No distortion of lower symmetry was looked for, except any that an order of spins or orbitals brings, so the crystal may be unstable against one.", "The hull is built from a list of measured and predicted phases of these elements, in the same method. Most of those were relaxed by a learned potential and then loosely by DFT, which in a few left the potential's cell as it was.", "The energies of the metals with a U, and of O₂, F₂ and Cl₂, each have a shift that is fitted to measured formation enthalpies.", "The states at the Fermi level are averaged over about 0.1 eV.", "A label such as Sr1 counts that element's sites, in the structure's order.", "The formation energy is relative to fcc Sr (ferromagnetic in r²SCAN, unlike the real metal; the moments lower that metal by about 8 meV per Sr atom), Mn's fitted energy, fcc Al and O₂'s fitted energy.", "Our list of phases has no other structure of this formula, so none was compared.", "r²SCAN+U can choose the wrong magnetic order, or give one to a crystal that really has none."], "caution": "Some of these results are doubtful; see the notes after them.", "structure": {"cell": {"a": 5.372, "c": 6.589}, "sites": [["Sr", "1a", 0, 0, 0], ["Sr", "2d", "1/3", "2/3", 0.3316], ["Mn", "2d", "1/3", "2/3", 0.8295], ["Al", "1b", 0, 0, 0.5], ["O", "3e", 0.5, 0, 0], ["O", "6i", 0.1673, 0.8327, 0.6669]], "relaxed_in": "r²SCAN+U (U = 1.7 eV on Mn)", "before_relaxation": {"source": "a calculated one from the Alexandria database", "space_group": "P-3m1", "cell": {"a": 5.449, "c": 6.683}, "sites": [["Sr", "1a", 0, 0, 0], ["Sr", "2d", "1/3", "2/3", 0.3313], ["Mn", "2d", "1/3", "2/3", 0.8269], ["Al", "1b", 0, 0, 0.5], ["O", "3e", 0.5, 0, 0], ["O", "6i", 0.1663, 0.8337, 0.6663]]}}, "values": {"formation_energy_eV_per_atom": -2.677, "energy_above_hull_meV_per_atom": 38, "band_gap_eV": 0.0, "states_at_fermi_level_per_eV_per_atom": 0.29, "unenhanced_sommerfeld_coefficient_mJ_per_K2_per_mol_of_atoms": 0.68, "density_g_per_cm3": 5.48, "volume_Å3_per_atom": 10.98, "magnetic_order": "antiferromagnetic", "kind_of_order_is_decided_in_this_method": false, "net_moment_μB_per_formula_unit": 0.0, "dimensions_of_bonding": 3, "is_polar": false, "nearest_neighbours_Å": {"Mn–O": 1.88, "Al–O": 1.91, "Sr–O": 2.68}, "neighbours": {"Sr1": "12 O at 2.69 Å [SrO₁₂ cuboctahedron]", "Sr2": "12 O (3 at 2.68, 6 at 2.69 and 3 at 2.70 Å) [SrO₁₂ cuboctahedron]", "Mn": "6 O (3 at 1.88 and 3 at 1.91 Å) [MnO₆ octahedron]", "Al": "6 O at 1.91 Å [AlO₆ octahedron]", "O1": "2 Mn at 1.91 Å (180° apart) and 4 Sr (2 at 2.68 and 2 at 2.69 Å)", "O2": "1 Mn at 1.88 Å, 1 Al at 1.91 Å (Mn–O–Al 179°) and 4 Sr (3 at 2.69 and 1 at 2.70 Å)"}, "shortest_distances_of_other_pairs_Å": {"Sr–Mn": 3.28, "Sr–Al": 3.29, "Mn–Al": 3.79, "Sr–Sr": 3.79, "Mn–Mn": 3.83}, "lowest_mixture_of_other_formulas": [{"formula": "SrMnO3", "space_group": "C222_1", "share_of_atoms": 0.667, "formation_energy_eV_per_atom": -2.551, "structure_is_from": "the Materials Project"}, {"formula": "SrAl2O4", "space_group": "P2_1", "share_of_atoms": 0.233, "formation_energy_eV_per_atom": -3.408, "structure_is_from": "the Materials Project"}, {"formula": "SrO2", "space_group": "C2/c", "share_of_atoms": 0.1, "formation_energy_eV_per_atom": -2.196, "structure_is_from": "OQMD"}], "energy_above_that_mixture_meV_per_atom": 38}, "notes_on_the_results": {"notes": ["Through its 12 O, Sr1 shares faces with 6 Sr, 6 Mn and 2 Al, and corners with 12 Sr. Through its 12 O, Sr2 shares faces with 6 Sr, 5 Mn and 3 Al, and corners with 12 Sr. Through its 6 O, Mn shares faces with 8 Sr, and corners with 3 Mn (Mn–O–Mn 180°) and 3 Al. Through its 6 O, Al shares faces with 8 Sr, and corners with 6 Mn.", "The SrO₂ in the mixture lies 9 meV per atom below a measured form, which is in space group I4/mmm (COD 1010114).", "The magnetic order is undecided, since the lowest states are too close to rank with confidence.", "Occupations of the d shells' natural orbitals, out of 1 for each spin, with U = 1.7 eV on Mn: Mn, majority 0.99 × 3, 0.45 × 2 and minority 0.32 × 2, 0.16 × 3.", "The electrons with a U may settle in several states, and this is the lowest that a search found in this cell.", "Its Fermi level lies about 0.2 eV below a gap of about 1.5 eV, with 2 holes between them for every 30 atoms.", "The crystal comes out as a metal with its U, which suits insulators: a U favours moments, and an order of charges or orbitals that would open a gap can be missed."]}, "run_times": {"relaxation_and_ground_state": ["The learned potential PET-OMat, first guess at the structure, which DFT may not use (15 atoms): 7 s on 4 vCPUs (Intel Xeon).", "r²SCAN+U single point, 17 runs: from 9 s (15 atoms, 144 k-points, light settings) to 75 s (30 atoms, 36 k-points, spin-polarised, light settings) on 4 vCPUs, summing to 9.9 min.", "r²SCAN+U single point, 16 runs (spin-polarised): from 7 s (30 atoms, 72 k-points, light settings) to 31 s (60 atoms, 96 k-points, light settings) on 16 vCPUs, summing to 3.2 min.", "r²SCAN+U search for the lowest filling of the orbitals, 2 runs (spin-polarised, light settings): 6 s (30 atoms, 9 k-points) and 89 s (15 atoms, 18 k-points) on 4 vCPUs.", "r²SCAN+U relaxation, 2 runs (spin-polarised, 5 steps): 11 s (15 atoms, 288 k-points) and 16 s (30 atoms, 144 k-points) on 16 vCPUs (AMD EPYC).", "r²SCAN+U single point with band energies (30 atoms, 243 k-points, bands at 69 k-points, spin-polarised): 28 s on 16 vCPUs (AMD EPYC).", "Together these used 1.9 vCPU-hours."]}}